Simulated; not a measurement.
{"layers_of": "SiF", "formula": "SiF", "series": "Only the coverage changes.", "face": "Ir(100)", "about": "Part of a network of reactions for the thermal atomic layer deposition of Ir on itself. The slab was cut from the crystal at rev-vdW-DF2's lattice (a = 3.859 Å), and is 7.7 Å thick, with its lowest 60% of atoms held. In rev-vdW-DF2 its surface energy is 22% above that of the lowest face that was tried, (111). In rev-vdW-DF2's tests of this slab with Cl, CO and an adatom, a finer k-mesh than the energies' moved an energy of adsorption by up to 0.009 eV (0.5%), a wider cell (where the site was the same) by 0.02 eV (0.9%), and more held layers by 0.06 eV (3.3%), where the percentages are of those energies' mean size. This face is as it was cut. A real clean Ir(100) takes on a denser, nearly hexagonal top layer, which many adsorbates undo, and which wasn't calculated.", "method": "Plane-wave PAW DFT in our DFT code. rev-vdW-DF2 made the structures and vibrations, from starts that learned potentials proposed, and r²SCAN+rVV10, optB88-vdW and RPBE are single points on those structures. optB88-vdW is close kin to rev-vdW-DF2, so their agreement shows little. RPBE has no dispersion, so it binds large fragments too weakly, to the slab and to each other. A star marks what is adsorbed. Energies are electronic, with no zero-point energy unless they say so. PET-MAD ran with D3 dispersion. The slab is Ir80, with its lowest 48 atoms held, in a cell of 1.19 nm² by 25 Å, with a dipole correction. Its k-mesh is 2×2 shifted for structures and 3×3 shifted for energies, which are extrapolated from a Gaussian smearing of 0.2 eV. Each energy had a search for lower electronic states. rev-vdW-DF2's also tested for a magnet, and the other methods have spin only where it found one. Each layer is the lowest that was found with every copy whole and touching the slab, and with no atom of the slab over about 1.8 Å from its site. It has to repeat with the cell, so an order that doesn't fit is missed. Copies may not come within bonding distance, of about 1.25 single bonds, except by metal, Si or B atoms, or as bare P. Nothing here tests a layer against breaking up, or against a compound of the film.", "known_errors": ["Against 9 binding energies of H, O and small molecules on Ru, Rh and Ir, derived from measurements, the mean absolute error was 0.33 eV (29% of the mean size) in rev-vdW-DF2, 0.49 (43%) in r²SCAN+rVV10, 0.33 (29%) in optB88-vdW and 0.29 (25%) in RPBE. In rev-vdW-DF2, all of them were too strong. RPBE's error is mostly that of NH₃ and two alkanes, which it binds too weakly or not at all. In rev-vdW-DF2, 7 differences between them of over 0.2 eV (0.61 on average) were 25% off, and 100% had the right sign. So rev-vdW-DF2 missed our pass mark (0.2 eV and 25%, with differences under 50% off and 85% right in sign). Trends between faces are barely tested. No measured case had a halogen, a precursor or a large ligand, or was on Mo or a compound.", "Against the 7 densest layers seen in vacuum on Ru and Rh, the mean absolute error was 0.10 of a layer (17% of the mean size) in rev-vdW-DF2, 0.14 (23%) in r²SCAN+rVV10, 0.10 (17%) in optB88-vdW and 0.08 (14%) in RPBE. Ours end where one more molecule binds by under 30 kT, partly at assumed temperatures, and Cl's and Br's were 56% and 31% too dense in rev-vdW-DF2, though slow sticking may limit the measured ones. Against 2 measured falls of binding with coverage on Ru, the mean absolute error was 0.18 eV (41% of the mean size) in rev-vdW-DF2, 0.15 (34%) in r²SCAN+rVV10, 0.18 (40%) in optB88-vdW and 0.07 (16%) in RPBE. So rev-vdW-DF2 met our pass mark (20% in the layers, and 0.2 eV and 50% in the falls). No measured case was of a large ligand, or on Mo or a compound.", "For 42 random fragments and faces, a search twice as long from another seed differed by 0.010 eV a copy on average over 216 counts (4% of their mean change with coverage), and 0.24 at worst, where no atom of the slab had moved by over 0.8 Å. Where one had, it was 0.037 eV a copy on average over 69 counts (11% of their mean change with coverage), and 0.23 at worst.", "In 54 random cases with no spin in the narrower cells, VASP's r²SCAN+rVV10 gave the changes in a copy's mean energy with coverage within 0.011 eV of this program's on average (2.4% of their mean size), and 0.05 eV at worst."], "search": "At each count the learned potential PET-MAD began 48 to 96 relaxations, of ordered and random arrangements and of changes to the lowest. Another learned potential also ranked the lowest, with short anneals. DFT relaxed up to 4 of each count, and a lower one may exist.", "reaction": "HF(g) + SiH4(g) → SiF* + 2.5 H2(g)", "how_to_read": "A further copy's energy is the mean for those added since the row before. Structures have z from the clean slab's highest atom. Only the last listed copy vibrates, with everything else still, and it needn't be a typical one.", "clean_face_in_rev-vdW-DF2": {"sides_Å": [[10.91, 0.0], [0.0, 10.91]], "repeats_of_its_smallest_cell": 16, "work_function_eV": 5.81, "highest_atoms_Å": "Ir 1.36 1.36 -1.82; Ir 1.36 4.09 -1.82; Ir 1.36 6.82 -1.82; Ir 1.36 9.55 -1.82; Ir 4.09 1.36 -1.82; Ir 4.09 4.09 -1.82; Ir 4.09 6.82 -1.82; Ir 4.09 9.55 -1.82; Ir 6.82 1.36 -1.82; Ir 6.82 4.09 -1.82; Ir 6.82 6.82 -1.82; Ir 6.82 9.55 -1.82; Ir 9.55 1.36 -1.82; Ir 9.55 4.09 -1.82; Ir 9.55 6.82 -1.82; Ir 9.55 9.55 -1.82; Ir 0.00 0.00 0.00; Ir 0.00 2.73 0.00; Ir 0.00 5.46 0.00; Ir 0.00 8.19 0.00; Ir 2.73 0.00 0.00; Ir 2.73 2.73 0.00; Ir 2.73 5.46 0.00; Ir 2.73 8.19 0.00; Ir 5.46 0.00 0.00; Ir 5.46 2.73 0.00; Ir 5.46 5.46 0.00; Ir 5.46 8.19 0.00; Ir 8.19 0.00 0.00; Ir 8.19 2.73 0.00; Ir 8.18 5.46 0.00; Ir 8.19 8.19 0.00"}, "layers": [{"copies": 1, "per_nm²": 0.8, "each_further_copy_eV": {"rev-vdW-DF2": -4.16, "r²SCAN+rVV10": -4.55, "optB88-vdW": -4.06, "RPBE": -3.66, "range": "0.89 eV, 22% of their mean size (0.49 eV without RPBE)", "signs": "agree"}, "in_rev-vdW-DF2": {"copies_by_their_bonds": {"Si to 4 Ir": 1}, "bonds_to_the_slab_Å": {"Si–Ir": "2.43"}, "mean_bader_charge_e": 0.77, "work_function_eV": 5.98, "largest_move_of_a_slab_atom_Å": 0.05, "the_last_copy's_wavenumbers_cm-1": "120 121 264 265 268 879", "structure_Å": "F 4.09 6.82 3.09; Si 4.09 6.82 1.49"}}, {"copies": 3, "per_nm²": 2.5, "each_further_copy_eV": {"rev-vdW-DF2": -4.23, "r²SCAN+rVV10": -4.62, "optB88-vdW": -4.13, "RPBE": -3.7, "range": "0.92 eV, 22% of their mean size (0.49 eV without RPBE)", "signs": "agree"}, "mean_of_all_copies_eV": {"rev-vdW-DF2": -4.2, "r²SCAN+rVV10": -4.6, "optB88-vdW": -4.1, "RPBE": -3.69}, "in_rev-vdW-DF2": {"copies_by_their_bonds": {"Si to 4 Ir": 3}, "bonds_to_the_slab_Å": {"Si–Ir": "2.39 to 2.45"}, "to_the_nearest_other_copy_Å": "3.89", "mean_bader_charge_e": 0.81, "work_function_eV": 6.24, "largest_move_of_a_slab_atom_Å": 0.11, "the_last_copy's_wavenumbers_cm-1": "118 126 252 272 285 884", "structure_Å": "F 4.06 4.06 3.10; Si 4.07 4.07 1.50; F 6.82 6.82 3.12; Si 6.82 6.82 1.52; F 9.58 9.58 3.10; Si 9.57 9.57 1.50"}}, {"copies": 6, "per_nm²": 5.0, "each_further_copy_eV": {"rev-vdW-DF2": -4.31, "r²SCAN+rVV10": -4.72, "optB88-vdW": -4.2, "RPBE": -3.74, "range": "0.98 eV, 23% of their mean size (0.52 eV without RPBE)", "signs": "agree"}, "mean_of_all_copies_eV": {"rev-vdW-DF2": -4.26, "r²SCAN+rVV10": -4.66, "optB88-vdW": -4.15, "RPBE": -3.71}, "in_rev-vdW-DF2": {"copies_by_their_bonds": {"Si to 4 Ir": 6}, "bonds_to_the_slab_Å": {"Si–Ir": "2.40 to 2.44"}, "to_the_nearest_other_copy_Å": "3.86 to 3.89", "mean_bader_charge_e": 0.86, "work_function_eV": 6.48, "largest_move_of_a_slab_atom_Å": 0.1, "the_last_copy's_wavenumbers_cm-1": "120 128 262 279 296 889", "structure_Å": "F 1.39 9.52 3.12; Si 1.38 9.53 1.52; F 9.58 6.80 3.12; Si 9.57 6.80 1.52; F 9.58 1.39 3.11; Si 9.57 1.38 1.52; F 6.80 9.52 3.11; Si 6.81 9.53 1.52; F 6.80 4.12 3.12; Si 6.80 4.11 1.52; F 4.07 1.39 3.12; Si 4.07 1.38 1.52"}}, {"copies": 9, "per_nm²": 7.6, "each_further_copy_eV": {"rev-vdW-DF2": -3.81, "r²SCAN+rVV10": -4.22, "optB88-vdW": -3.69, "RPBE": -3.19, "range": "1.03 eV, 28% of their mean size (0.53 eV without RPBE)", "signs": "agree"}, "mean_of_all_copies_eV": {"rev-vdW-DF2": -4.11, "r²SCAN+rVV10": -4.51, "optB88-vdW": -4.0, "RPBE": -3.54}, "in_rev-vdW-DF2": {"copies_by_their_bonds": {"Si to 4 Ir": 9}, "bonds_to_the_slab_Å": {"Si–Ir": "2.36 to 2.45"}, "to_the_nearest_other_copy_Å": "2.91 to 3.70", "contacts_of_bonding_length_between_copies": {"Si–Si": 4}, "mean_bader_charge_e": 0.96, "work_function_eV": 6.59, "largest_move_of_a_slab_atom_Å": 0.22, "the_last_copy's_wavenumbers_cm-1": "130 143 268 291 317 892", "structure_Å": "F 4.09 1.36 3.15; Si 4.09 1.36 1.56; F 4.09 9.31 3.15; Si 4.09 9.37 1.56; F 6.83 6.82 3.11; Si 6.84 6.82 1.51; F 1.13 1.36 3.15; Si 1.19 1.36 1.56; F 4.09 4.33 3.15; Si 4.09 4.27 1.56; F 1.36 6.82 3.11; Si 1.34 6.82 1.51; F 9.55 9.54 3.11; Si 9.55 9.53 1.51; F 9.55 4.10 3.11; Si 9.55 4.11 1.51; F 7.06 1.36 3.15; Si 7.00 1.36 1.56"}}, {"copies": 10, "per_nm²": 8.4, "each_further_copy_eV": {"rev-vdW-DF2": -2.51, "r²SCAN+rVV10": -2.93, "optB88-vdW": -2.36, "RPBE": -1.84, "range": "1.09 eV, 45% of their mean size (0.57 eV without RPBE)", "signs": "agree"}, "mean_of_all_copies_eV": {"rev-vdW-DF2": -3.95, "r²SCAN+rVV10": -4.35, "optB88-vdW": -3.83, "RPBE": -3.37}, "in_rev-vdW-DF2": {"copies_by_their_bonds": {"Si to 4 Ir": 10}, "bonds_to_the_slab_Å": {"Si–Ir": "2.36 to 2.45"}, "to_the_nearest_other_copy_Å": "2.89", "contacts_of_bonding_length_between_copies": {"Si–Si": 8}, "mean_bader_charge_e": 1.03, "work_function_eV": 6.57, "largest_move_of_a_slab_atom_Å": 0.21, "the_last_copy's_wavenumbers_cm-1": "130 144 273 295 321 894", "structure_Å": "F 4.09 9.31 3.14; Si 4.09 9.39 1.54; F 4.09 4.33 3.14; Si 4.09 4.26 1.54; F 1.13 1.36 3.14; Si 1.20 1.36 1.54; F 6.58 6.82 3.14; Si 6.66 6.82 1.54; F 9.55 6.82 3.14; Si 9.55 6.82 1.54; F 1.60 6.82 3.14; Si 1.53 6.82 1.54; F 9.55 9.79 3.14; Si 9.55 9.71 1.54; F 9.55 3.85 3.14; Si 9.55 3.93 1.54; F 4.09 1.36 3.14; Si 4.09 1.36 1.54; F 7.06 1.36 3.14; Si 6.98 1.36 1.54"}}, {"copies": 12, "per_nm²": 10.1, "each_further_copy_eV": {"rev-vdW-DF2": -2.32, "r²SCAN+rVV10": -2.71, "optB88-vdW": -2.19, "RPBE": -1.63, "range": "1.08 eV, 49% of their mean size (0.52 eV without RPBE)", "signs": "agree"}, "mean_of_all_copies_eV": {"rev-vdW-DF2": -3.68, "r²SCAN+rVV10": -4.08, "optB88-vdW": -3.56, "RPBE": -3.08}, "in_rev-vdW-DF2": {"copies_by_their_bonds": {"Si to 4 Ir": 12}, "bonds_to_the_slab_Å": {"Si–Ir": "2.31 to 2.50"}, "to_the_nearest_other_copy_Å": "2.91", "contacts_of_bonding_length_between_copies": {"Si–Si": 16}, "mean_bader_charge_e": 1.14, "work_function_eV": 6.45, "largest_move_of_a_slab_atom_Å": 0.34, "the_last_copy's_wavenumbers_cm-1": "146 151 270 316 342 895", "structure_Å": "F 9.32 4.32 3.16; Si 9.38 4.27 1.57; F 1.59 1.14 3.16; Si 1.54 1.19 1.57; F 4.09 6.82 3.22; Si 4.09 6.82 1.63; F 9.55 1.36 3.22; Si 9.55 1.36 1.63; F 9.78 9.33 3.16; Si 9.72 9.38 1.57; F 7.05 6.59 3.16; Si 7.00 6.65 1.57; F 6.60 1.59 3.16; Si 6.65 1.54 1.57; F 3.87 9.78 3.16; Si 3.92 9.73 1.57; F 6.82 9.55 3.22; Si 6.82 9.55 1.63; F 1.36 4.09 3.22; Si 1.36 4.09 1.63; F 4.32 3.87 3.16; Si 4.27 3.92 1.57; F 1.14 7.05 3.16; Si 1.19 7.00 1.57"}}, {"copies": 13, "per_nm²": 10.9, "each_further_copy_eV": {"rev-vdW-DF2": -1.19, "r²SCAN+rVV10": -1.65, "optB88-vdW": -1.0, "RPBE": -0.42, "range": "1.23 eV, 115% of their mean size (0.65 eV without RPBE)", "signs": "agree"}, "mean_of_all_copies_eV": {"rev-vdW-DF2": -3.48, "r²SCAN+rVV10": -3.89, "optB88-vdW": -3.36, "RPBE": -2.87}, "in_rev-vdW-DF2": {"copies_by_their_bonds": {"Si to 4 Ir": 13}, "bonds_to_the_slab_Å": {"Si–Ir": "2.30 to 2.51"}, "to_the_nearest_other_copy_Å": "2.72 to 2.87", "contacts_of_bonding_length_between_copies": {"Si–Si": 16}, "mean_bader_charge_e": 1.19, "work_function_eV": 6.38, "largest_move_of_a_slab_atom_Å": 0.33, "the_last_copy's_wavenumbers_cm-1": "199 201 277 323 406 893", "structure_Å": "F 9.28 4.31 3.16; Si 9.36 4.28 1.56; F 1.37 1.13 3.18; Si 1.35 1.18 1.59; F 4.09 6.82 3.19; Si 4.09 6.82 1.60; F 9.55 1.36 3.19; Si 9.55 1.36 1.60; F 9.82 9.33 3.16; Si 9.74 9.36 1.56; F 7.04 6.56 3.16; Si 7.01 6.63 1.56; F 6.81 1.60 3.18; Si 6.83 1.55 1.59; F 3.86 9.56 3.18; Si 3.90 9.54 1.59; F 6.87 9.50 3.26; Si 6.87 9.50 1.66; F 1.32 4.14 3.26; Si 1.31 4.14 1.66; F 4.32 4.09 3.18; Si 4.28 4.11 1.59; F 1.15 7.09 3.16; Si 1.17 7.01 1.56; F 4.09 1.37 3.16; Si 4.09 1.36 1.57"}}, {"copies": 14, "per_nm²": 11.8, "each_further_copy_eV": {"rev-vdW-DF2": -1.0, "r²SCAN+rVV10": -1.45, "optB88-vdW": -0.81, "RPBE": -0.24, "range": "1.21 eV, 138% of their mean size (0.64 eV without RPBE)", "signs": "agree"}, "mean_of_all_copies_eV": {"rev-vdW-DF2": -3.31, "r²SCAN+rVV10": -3.72, "optB88-vdW": -3.18, "RPBE": -2.69}, "in_rev-vdW-DF2": {"copies_by_their_bonds": {"Si to 4 Ir": 14}, "bonds_to_the_slab_Å": {"Si–Ir": "2.31 to 2.44"}, "to_the_nearest_other_copy_Å": "2.74 to 2.94", "contacts_of_bonding_length_between_copies": {"Si–Si": 16}, "mean_bader_charge_e": 1.23, "work_function_eV": 6.3, "largest_move_of_a_slab_atom_Å": 0.34, "the_last_copy's_wavenumbers_cm-1": "198 199 278 318 420 891", "structure_Å": "F 9.27 4.09 3.18; Si 9.34 4.09 1.59; F 1.36 1.09 3.18; Si 1.36 1.16 1.59; F 4.09 6.82 3.17; Si 4.09 6.82 1.58; F 9.55 1.36 3.17; Si 9.55 1.36 1.58; F 9.82 9.55 3.18; Si 9.75 9.55 1.59; F 6.82 6.55 3.18; Si 6.82 6.62 1.59; F 6.82 1.64 3.18; Si 6.82 1.57 1.59; F 3.81 9.55 3.18; Si 3.88 9.55 1.59; F 6.82 9.55 3.31; Si 6.82 9.55 1.72; F 1.36 4.09 3.31; Si 1.36 4.09 1.72; F 4.37 4.09 3.18; Si 4.30 4.09 1.59; F 1.36 7.10 3.18; Si 1.36 7.03 1.59; F 4.09 1.36 3.17; Si 4.09 1.36 1.58; F 9.55 6.82 3.17; Si 9.55 6.82 1.58"}}, {"copies": 16, "per_nm²": 13.4, "each_further_copy_eV": {"rev-vdW-DF2": -0.32, "r²SCAN+rVV10": -0.76, "optB88-vdW": -0.08, "RPBE": 0.53, "range": "1.29 eV, 305% of their mean size (0.68 eV without RPBE)", "signs": "differ, but only by RPBE's"}, "mean_of_all_copies_eV": {"rev-vdW-DF2": -2.93, "r²SCAN+rVV10": -3.35, "optB88-vdW": -2.79, "RPBE": -2.29}, "in_rev-vdW-DF2": {"copies_by_their_bonds": {"Si to 4 Ir": 16}, "bonds_to_the_slab_Å": {"Si–Ir": "2.35 to 2.36"}, "to_the_nearest_other_copy_Å": "2.73", "contacts_of_bonding_length_between_copies": {"Si–Si": 32}, "mean_bader_charge_e": 1.32, "work_function_eV": 6.05, "largest_move_of_a_slab_atom_Å": 0.26, "the_last_copy's_wavenumbers_cm-1": "201 201 284 382 382 897", "structure_Å": "F 4.09 1.37 3.20; Si 4.09 1.37 1.61; F 9.55 4.09 3.20; Si 9.55 4.10 1.61; F 4.09 4.09 3.20; Si 4.09 4.10 1.61; F 9.55 9.55 3.20; Si 9.55 9.55 1.61; F 4.09 9.55 3.20; Si 4.09 9.55 1.61; F 1.37 1.37 3.20; Si 1.36 1.37 1.61; F 6.82 6.82 3.20; Si 6.82 6.82 1.61; F 1.37 9.55 3.20; Si 1.36 9.55 1.61; F 9.55 6.82 3.20; Si 9.55 6.82 1.61; F 4.09 6.82 3.20; Si 4.09 6.82 1.61; F 1.37 4.09 3.20; Si 1.36 4.10 1.61; F 1.37 6.82 3.20; Si 1.36 6.82 1.61; F 9.55 1.37 3.20; Si 9.55 1.37 1.61; F 6.82 4.09 3.21; Si 6.82 4.10 1.61; F 6.82 1.37 3.20; Si 6.82 1.37 1.61; F 6.82 9.55 3.20; Si 6.82 9.55 1.61"}}, {"copies": 17, "per_nm²": 14.3, "each_further_copy_eV": {"rev-vdW-DF2": 3.7, "r²SCAN+rVV10": 4.27, "optB88-vdW": 3.41, "RPBE": 4.46, "range": "1.05 eV, 27% of their mean size (0.86 eV without RPBE)", "signs": "agree"}, "mean_of_all_copies_eV": {"rev-vdW-DF2": -2.54, "r²SCAN+rVV10": -2.9, "optB88-vdW": -2.43, "RPBE": -1.89}, "in_rev-vdW-DF2": {"copies_by_their_bonds": {"Si to 4 Ir": 14, "Si to 1 Ir": 3}, "bonds_to_the_slab_Å": {"Si–Ir": "2.27 to 2.50"}, "to_the_nearest_other_copy_Å": "2.06 to 2.65", "contacts_of_bonding_length_between_copies": {"Si–Si": 33, "F–Si": 2}, "mean_bader_charge_e": 1.16, "work_function_eV": 5.9, "largest_move_of_a_slab_atom_Å": 0.62, "the_last_copy_is_bonded": "Si to 4 Ir", "the_last_copy's_wavenumbers_cm-1": "224 228 277 366 408 889", "structure_Å": "F 6.90 9.50 3.13; Si 6.85 9.57 1.54; F 4.34 9.43 3.21; Si 4.25 9.53 1.60; F 9.58 4.08 3.17; Si 9.48 4.10 1.57; F 9.56 9.55 3.16; Si 9.56 9.56 1.57; F 3.04 5.23 4.44; Si 3.25 4.67 2.96; F 5.20 2.73 4.21; Si 4.43 2.73 2.77; F 6.91 1.19 3.19; Si 6.70 1.32 1.60; F 1.30 6.86 3.20; Si 1.37 6.85 1.60; F 1.31 4.01 3.16; Si 1.28 3.96 1.48; F 3.04 0.23 4.44; Si 3.25 0.78 2.96; F 1.30 9.51 3.21; Si 1.37 9.52 1.61; F 9.58 1.37 3.16; Si 9.48 1.36 1.57; F 1.31 1.45 3.17; Si 1.27 1.49 1.48; F 6.91 4.27 3.18; Si 6.70 4.14 1.60; F 4.34 6.93 3.21; Si 4.25 6.84 1.60; F 9.56 6.82 3.16; Si 9.56 6.81 1.57; F 6.91 6.87 3.13; Si 6.85 6.80 1.54"}}], "denser_layers": "The search stopped once further copies bound over 3.5 eV more weakly than a lone one on PET-MAD. Beyond 14 in the cell further copies bind over 3.5 eV more weakly than a lone one in rev-vdW-DF2, so those rows are forced packings. A real layer may saturate well before that.", "unevenness": "In rev-vdW-DF2 these counts lie above patches of a thinner and a denser layer: 3 (0.16 eV a cell). Either the copies gather into islands, or the cell or the search missed a lower arrangement.", "lower_structures": ["In rev-vdW-DF2, with 17 in the cell, a start in which a copy rose out of contact with the slab ended 1.20 eV a cell lower, so that layer is at best metastable."], "whether_the_methods_agree_on_further_copies": {"margin_eV": 0.05, "on_each_member's_sign": {"agree": 9, "disagree": 1}, "on_each_pair's_order": {"agree": 43, "disagree": 0, "too_close_to_tell": 2}}, "run_times": ["a search for a fragment's layers with the learned potential PET-MAD (118 atoms): 2,464 s on 16 vCPUs (Intel Xeon).", "anneals by molecular dynamics, and relaxations with a learned potential, and not DFT, 10 runs (82 to 114 atoms): 74 to 183 s each on one shared H100.", "relaxations with a learned potential, and not DFT, 10 runs (82 to 114 atoms): 1 to 2 s each on one shared H100.", "rev-vdW-DF2 relaxation of a slab in our DFT code, 34 runs (80 to 114 atoms): 58 to 569 s each on 16 vCPUs (AMD EPYC, Intel Xeon).", "rev-vdW-DF2 single point on a slab in our DFT code, with a search for lower electronic states, 12 runs (80 to 114 atoms): 29 to 1,319 s each on 16 vCPUs (AMD EPYC, Intel Xeon).", "r²SCAN+rVV10 single point on a slab in our DFT code, with a search for lower electronic states, 11 runs (80 to 114 atoms): 193 to 951 s each on 16 vCPUs (AMD EPYC, Intel Xeon).", "optB88-vdW single point on a slab in our DFT code, with a search for lower electronic states, 11 runs (80 to 114 atoms): 49 to 168 s each on 16 vCPUs (AMD EPYC, Intel Xeon).", "RPBE single point on a slab in our DFT code, with a search for lower electronic states, 11 runs (80 to 114 atoms): 56 to 334 s each on 16 vCPUs (AMD EPYC, Intel Xeon).", "rev-vdW-DF2 force constants of an adsorbate by finite differences in our DFT code, 10 runs (82 to 114 atoms): 216 to 1,052 s each on 16 vCPUs (AMD EPYC, Intel Xeon)."]}